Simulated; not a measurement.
{"formula": "Y2AgO2", "space_group": "I4/mmm", "property": "relaxed structure and formation energy", "method": {"name": "r²SCAN", "program": "dft", "known_error": "On oxides and halides in our tests, it missed measured formation enthalpies by 0.07 eV per atom and volumes by 1% on average. Its competing phases and elements may have used any of our builds. Put on one zero, their energies agreed within 0.13 meV per atom in nine of ten, but about one magnetic run in fifty ended in another state."}, "notes": ["A learned potential took the relaxation's first steps, and DFT finished it. No distortion of lower symmetry was looked for, except any that an order of spins or orbitals brings, so the crystal may be unstable against one.", "The hull is built from a list of measured and predicted phases of these elements, in the same method. Most of those were relaxed by a learned potential and then loosely by DFT, which in a few left the potential's cell as it was.", "In our tests the cohesive energies of 22 transition metals missed by 0.4 eV per atom on average, and a compound carries its elements' errors in proportion.", "The states at the Fermi level are averaged over about 0.1 eV.", "The formation energy is relative to fcc Ag, hcp Y (ferromagnetic in r²SCAN, unlike the real metal; the moments lower that metal by about 40 meV per Y atom) and O₂ molecules.", "Our list of phases has no other structure of this formula, so none was compared."], "values": {"formation_energy_eV_per_atom": -2.646, "energy_above_hull_meV_per_atom": 41, "cohesive_energy_eV_per_atom": 6.0, "band_gap_eV": 0.0, "states_at_fermi_level_per_eV_per_atom": 0.17, "unenhanced_sommerfeld_coefficient_mJ_per_K2_per_mol_of_atoms": 0.41, "density_g_per_cm3": 5.8, "volume_Å3_per_atom": 18.19, "magnetic_order": "none", "dimensions_of_bonding": 3, "is_polar": false, "nearest_neighbours_Å": {"Y–O": 2.23, "Ag–Y": 3.35}, "neighbours": {"Ag": "8 Y at 3.35 Å", "Y": "4 O at 2.23 Å, 4 Ag at 3.35 Å and 4 Y at 3.51 Å", "O": "4 Y at 2.23 Å"}, "shortest_distances_of_other_pairs_Å": {"Ag–Ag": 3.9}, "lowest_mixture_of_other_formulas": [{"formula": "Y2O3", "space_group": "Ia-3", "share_of_atoms": 0.667, "formation_energy_eV_per_atom": -3.871, "structure_is_from": "the Materials Project"}, {"formula": "YAg2", "space_group": "I4/mmm", "share_of_atoms": 0.2, "formation_energy_eV_per_atom": -0.315, "structure_is_from": "the Materials Project"}, {"formula": "YAg", "space_group": "Pm-3m", "share_of_atoms": 0.133, "formation_energy_eV_per_atom": -0.323, "structure_is_from": "the Materials Project"}], "energy_above_that_mixture_meV_per_atom": 41}, "structure": {"cell": {"a": 3.905, "c": 11.931}, "sites": [["Ag", "2a", 0, 0, 0], ["Y", "4e", 0, 0, 0.3405], ["O", "4d", 0, 0.5, 0.25]], "relaxed_in": "r²SCAN", "before_relaxation": {"source": "a calculated one from the Alexandria database", "space_group": "I4/mmm", "cell": {"a": 3.941, "c": 12.028}, "sites": [["Ag", "2a", 0, 0, 0], ["Y", "4e", 0, 0, 0.3405], ["O", "4d", 0, 0.5, 0.25]]}}, "notes_on_the_results": {"notes": ["Through its 4 O, Y shares edges with 4 Y, and corners with 4 Y (Y–O–Y 122°). That count leaves out Ag.", "The relaxed crystal is itself among the listed phases, one from Alexandria.", "No lower state came from starting with parallel spins."]}, "run_times": {"relaxation_and_ground_state": ["The learned potential PET-MAD, first guess at the structure, which DFT may not use (5 atoms): 9 s on 4 vCPUs (AMD EPYC).", "r²SCAN single point, 5 runs (5 atoms): from 5 s (400 k-points, light settings) to 7 s (400 k-points, spin-polarised, light settings) on 4 vCPUs (AMD EPYC), summing to 33 s.", "r²SCAN relaxation (5 atoms, 400 k-points, 7 steps): 15 s on 4 vCPUs (AMD EPYC).", "r²SCAN single point with band energies (5 atoms, 512 k-points, bands at 210 k-points): 10 s on 4 vCPUs (AMD EPYC).", "Together these used 4.5 vCPU-minutes."]}}